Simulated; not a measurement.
{"formula": "Sr2La2MgMnO8", "space_group": "P4/mmm", "property": "effective masses", "method": {"name": "r²SCAN+U without spin–orbit coupling or phonons, as the bare bands' conductivity masses, averaged over each edge's carriers at 300 K", "program": "The DFT code and BoltzTraP2 26.3.1", "known_error": "We have no test on magnets, whose masses depend strongly on the functional and the U."}, "notes": ["A carrier's mass is the harmonic mean over directions.", "The distance to the next band is the least at one k-point, among the states within 0.1 eV of the edge.", "The moments are held in their order, which a real crystal may have lost at 300 K. Another order, even of nearly the same energy, can halve or double a heavy mass.", "Values are capped at 50 mₑ. A heavier mass is only rough, and the interpolation's noise can make it far too light.", "These masses can depend strongly on the U, and with the same U two codes differed by a quarter in one of our tests. Real carriers in such a crystal may hop as small polarons, which are left out.", "The remaining notes are on the crystal's structure and ground state.", "In our tests on oxides, the gap in r²SCAN with a U missed measured ones by 0.5 eV on average, and was about as often too wide as too narrow.", "r²SCAN+U can choose the wrong magnetic order, or give one to a crystal that really has none."], "caution": "Some of these results are doubtful; see the notes after them.", "values": {"electron_mass_mₑ": 0.43, "electron_masses_by_direction_mₑ": {"in the ab plane": 0.29, "along c": "over 50"}, "electron_density_of_states_mass_mₑ": 0.96, "effective_density_of_conduction_states_at_300_K_per_cm3": 2.4e+19, "distance_to_the_next_conduction_band_of_its_spin_eV": 1.07, "hole_mass_mₑ": 1.7, "hole_masses_by_direction_mₑ": {"in the ab plane": 1.1, "along c": "over 50"}, "hole_density_of_states_mass_mₑ": 6.8, "effective_density_of_valence_states_at_300_K_per_cm3": 4.4e+20, "distance_to_the_next_valence_band_of_its_spin_eV": 0.0}, "structure": {"cell": {"a": 3.819, "c": 12.6}, "sites": [["Sr", "2g", 0, 0, 0.3604], ["La", "2h", 0.5, 0.5, 0.139], ["Mg", "1a", 0, 0, 0], ["Mn", "1d", 0.5, 0.5, 0.5], ["O", "2e", 0, 0.5, 0.5], ["O", "2f", 0, 0.5, 0], ["O", "2g", 0, 0, 0.1718], ["O", "2h", 0.5, 0.5, 0.3439]], "relaxed_in": "r²SCAN+U (U = 1.7 eV on Mn)", "starting_structure": "a calculated one from the Alexandria database"}, "ground_state": {"method": "r²SCAN+U", "program": "dft", "energy_above_hull_meV_per_atom": 78, "magnetic_order": "antiferromagnetic"}, "notes_on_the_results": {"notes": ["Electrons: 0.29 mₑ in the ab plane and over 53000 along c, with a harmonic mean of 0.43. Their density-of-states mass, with all bands and valleys, is 0.96 mₑ. At the edge's own wavevector, the next band of its spin lies 1.14 eV higher. Among the states within 0.1 eV of the edge, that vertical distance falls to about 1.07 eV.", "Holes: 1.12 mₑ in the ab plane and over 77 along c, with a harmonic mean of 1.67. Their density-of-states mass, with all bands and valleys, is 6.77 mₑ. Two bands of one spin meet at the edge, to within 5 meV.", "The gap of these bands, 0.53 eV, is well under HSE06's, 1.58, but HSE06 can overstate the gaps of such compounds, so either may be the nearer.", "The real crystal may be a metal, without these band edges.", "The magnetic cell is twice as large as the crystal's primitive cell. That folds the bands, so the next band can be the same one, brought from another wavevector.", "The remaining notes are on the crystal's structure and ground state.", "The crystal lies 78 meV per atom above another structure of this formula, one from the Materials Project in space group Pmm2."]}, "run_times": {"this_property": ["r²SCAN+U single point with band energies, 7 runs (28 atoms, 100 k-points, spin-polarised): from 10 s (bands at 2 k-points) to 3.6 min (bands at 320 k-points) on 16 vCPUs, summing to 8.8 min.", "BoltzTraP2, band interpolation and Boltzmann transport (28 atoms, 10 bands, 610 irreducible k-points): 10 s on 4 vCPUs (AMD EPYC).", "Together these used 2.3 vCPU-hours."]}}